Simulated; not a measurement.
{"formula": "YPO4", "space_group": "I4_1/amd", "property": "the optical frequencies, with the atoms that move in each", "method": {"name": "lattice dynamics at Γ, starting from the crystal as relaxed in r²SCAN", "program": "our DFT code", "run_in": "r²SCAN", "as_run": ["Our DFT code calculated the vibrations at Γ by perturbation theory in r²SCAN, for the relaxed crystal."], "in_general": "The harmonic frequencies at the zone centre of the primitive cell are calculated in the ground state's own method and magnetic order, for a metal or an insulator. They leave out the longitudinal shift, anharmonicity and the rest of the zone, so they can't show that a crystal is stable. Against 15 or more crystals' measurements, r²SCAN's and HSE06's highest frequency was typically 2 or 3% off, more if soft. Our DFT code gives the force constants, or VASP the forces on displaced atoms, from which our own scripts take them. The scripts impose the crystal's symmetry and the acoustic sum rule, and find the modes."}, "notes": ["Our DFT code calculated the vibrations at Γ by perturbation theory in r²SCAN, for the relaxed crystal."], "values": {"lowest_optical_vibration_at_Γ_in_cm⁻¹": 116, "highest_vibration_at_Γ_without_the_longitudinal_shift_in_cm⁻¹": 1057}, "structure": {"origin_choice": 2, "cell": {"a": 6.904, "c": 6.026}, "sites": [["Y", "4a", 0, 0.75, 0.125], ["P", "4b", 0, 0.25, 0.375], ["O", "16h", 0, 0.0754, 0.2157]], "relaxed_in": "r²SCAN", "starting_structure": "a measured one from the Crystallography Open Database"}, "notes_on_the_results": {"notes": ["Optical vibrations at Γ in cm⁻¹, each with the element that has the largest share of its kinetic energy: 116 (100% O), 154 (×2, 52% O), 183 (84% Y), 206 (×2, 57% Y), 221 (×2, 47% Y), 231 (100% O), 294 (×2, 69% O), 299 (49% Y), 310 (60% O), 327 (100% O), 334 (×2, 94% O), 412 (100% O), 481 (100% O), 513 (×2, 72% O), 550 (100% O), 572 (×2, 78% O), 629 (66% O), 650 (71% O), 981 (100% O), 988 (×2, 59% O), 994 (100% O), 1019 (×2, 59% O), 1055 (60% O), 1057 (55% O). In a polar crystal these are the transverse frequencies.", "Each element's frequency in cm⁻¹, if one of its atoms moved in every primitive cell, all in step, with the other atoms held, as a root mean square over sites and directions: Y 206, P 734 and O 593. The root mean square of all the frequencies at Γ, with the three acoustic ones as zero, is 576 cm⁻¹."]}, "run_times": {"this_calculation": ["Our DFT code, r²SCAN DFPT Γ-point phonons with their ground state (12 atoms, 4×4×4 k-mesh): 14 s on 16 vCPUs (Intel Xeon)."]}}